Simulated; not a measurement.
{"formula": "Cs3Ca2PuO6", "space_group": "C2/m", "property": "refractive index and optical absorption", "method": {"name": "r²SCAN by independent particles, moved to HSE06's gap, without excitons, local fields, phonons or spin–orbit coupling", "program": "dft", "known_error": "We have no test on magnets, and in our tests on 54 other crystals with direct gaps over 1.2 eV, it missed the refractive index measured below the gap by 3% on average."}, "notes": ["Spin–orbit coupling, which is left out, splits a partly filled f shell, and may change the gap and this spectrum markedly.", "The onsets share the error of HSE06's gap. We have no test on such magnets, and in our tests on four magnetic dioxides of actinides HSE06 missed the measured gap by 0.3 eV on average.", "Coordinates of k are in the reciprocal axes of the conventional cell.", "The remaining notes are on the crystal's structure and ground state.", "A partly filled 5f shell has several states in r²SCAN, and a calculation can end in one that is up to 0.1 eV per atom above the lowest, with another gap and another ranking of the magnetic orders.", "r²SCAN puts the filled 5f levels of plutonium too high and the empty ones too low, so the real gap may be much wider than r²SCAN's, as it was by 1.5 to 2 eV in our tests of three dioxides.", "r²SCAN can choose the wrong magnetic order, or give one to a crystal that really has none."], "caution": "Some of these results are doubtful; see the notes after them.", "values": {"refractive_index_at_long_wavelengths": 1.9, "electronic_permittivity": 3.6, "refractive_index_at_589_nm": 1.93, "refractive_index_at_589_nm_by_polarisation": {"perpendicular to the ab plane": 1.91, "along a": 1.94, "along b": 1.95}, "birefringence_at_long_wavelengths": 0.036, "birefringence_at_589_nm": 0.035, "abbe_number": 31, "onset_of_direct_absorption_at_1_per_μm_eV": 3.82, "onset_above_band_gap_eV": 1.0, "onset_of_direct_absorption_at_10_per_μm_eV": 4.71, "direct_absorption_at_589_nm_per_μm": 0, "efficiency_of_an_ideal_solar_cell_0.5_μm_thick_by_direct_absorption_percent": 1.5}, "structure": {"cell": {"a": 6.156, "b": 10.66, "c": 7.103, "beta": 106.66}, "sites": [["Cs", "2a", 0, 0, 0], ["Cs", "4g", 0, 0.3305, 0], ["Ca", "4h", 0, 0.1665, 0.5], ["Pu", "2d", 0, 0.5, 0.5], ["O", "4i", 0.2546, 0, 0.6694], ["O", "8j", 0.2063, 0.3495, 0.6659]], "relaxed_in": "r²SCAN", "starting_structure": "a calculated one from the Alexandria database"}, "ground_state": {"method": "r²SCAN", "program": "dft", "energy_above_hull_meV_per_atom": 29, "magnetic_order": "ferromagnetic", "kind_of_order_is_decided_in_this_method": false}, "notes_on_the_results": {"notes": ["Every transition is moved up by 1.89 eV, which makes the least direct gap 2.97 eV, as in HSE06. The band gap in HSE06 is 2.81 eV, and without phonons nothing is absorbed between the two.", "The transition across r²SCAN's least direct gap, at a point near k = (0.1, 0, −0.35), is forbidden or nearly so: its Kane energy 2|p|²/m is under 0.01 eV. No transition at that point up to 3.0 eV higher has a mean Kane energy of 1 eV.", "Direct absorption that is under 1 per μm, but can still matter in a thick piece, begins at the least direct gap of 2.97 eV.", "Some polarisation reaches 1 per μm at 2.97 eV, but from 3.08 to 3.68 eV none does, and only at 3.84 eV do they all. The first polarisation lies nearly perpendicular to the ab plane and the last nearly perpendicular to the bc plane, 67° apart. In between, the strongest absorption falls back to 0.00 per μm, at 3.44 eV.", "Up to 10 eV, the mean ε₂, smoothed by 0.1 eV, has peaks of 0.71 at 4.7 eV, 4.2 at 6.8 eV and 3.2 at 9.1 eV.", "Sunlight (AM1.5G) offers 3.0 mA/cm² above the band gap of 2.81 eV, of which a film 500 nm thick on a mirror, with no reflection at its front, absorbs 0.7 by direct transitions. With only the radiative loss of a perfect absorber with that gap, a film's efficiency would be 1.5%. That is as uncertain as the absorption near the edge.", "The shift exceeds the gap that it corrects, so the strength of the absorption near the edge is uncertain. Where that absorption is strong, the index is uncertain too, even at long wavelengths. In a magnet one shift for all transitions is crude, and those within an ion's own shell, which colour many such crystals, are missing. With Pu, spin–orbit coupling could lower the edge by anything from almost nothing to about 1.2 eV, and no value from this spectrum is corrected for that. If p, d or f levels of Pu form a band edge, spin–orbit coupling mixes them, which can brighten a weak or forbidden transition, though not one that parity forbids, and can shrink the spread between polarisations. r²SCAN misplaces the f levels of Pu, so the transitions from or to them are unreliable.", "A weaker band lies below the main absorption, and the onset at 1 per μm may be either's.", "The remaining notes are on the crystal's structure and ground state.", "The ground state's moments on plutonium are the spins alone, without the orbital moments that spin–orbit coupling brings. The real moments on plutonium, and their order, may be quite different, or they may vanish.", "The magnetic order is undecided, since the lowest states are too close to rank with confidence.", "The gap depends on the order: in r²SCAN and on the same k-points, another state, with opposed spins and no net moment, has a gap that is 0.12 eV wider."]}, "run_times": {"this_property": ["HSE06 single point with band energies, 2 runs (12 atoms, 36 k-points, bands at 4 k-points, spin-polarised): 5.2 to 5.8 min each on 16 vCPUs (Intel Xeon).", "PBEsol+U single point, 3 runs (12 atoms, 18 k-points, spin-polarised): 10 to 57 s each on 4 vCPUs (Intel Xeon), summing to 83 s.", "PBEsol+U search for the lowest filling of the orbitals (12 atoms, 18 k-points, spin-polarised, light settings): 1.7 min on 4 vCPUs (Intel Xeon).", "r²SCAN single point with independent-particle optics, 2 runs (12 atoms, 192 k-points, spin-polarised): 36 s (1 k-point for the optics, 39 empty bands) and 14 min (67 empty bands, k·p interpolation between the k-points) on 16 vCPUs (Intel Xeon).", "Together these used 7.1 vCPU-hours."]}}